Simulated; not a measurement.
{"formula": "PdAg2S", "space_group": "Cmcm", "property": "phonon-limited electrical resistivity", "method": {"name": "An attempt at harmonic phonons and their coupling to the electrons by linear response in r²SCAN, without spin–orbit coupling", "program": "dft", "known_error": "In our tests, several metals that have been made had an imaginary phonon in PBEsol, and of the 48 that didn't, three had one in r²SCAN."}, "notes": ["The remaining notes are on the crystal's structure and ground state.", "r²SCAN puts Cu's and Ag's filled d levels too high, so such a compound's gap is typically 0.6 to 1.1 eV too narrow, and can close."], "values": {"resistivity_300K_microohm_cm": null}, "structure": {"cell": {"a": 8.034, "b": 5.817, "c": 5.949}, "sites": [["Pd", "4a", 0, 0, 0], ["Ag", "8g", 0.1917, 0.3285, 0.25], ["S", "4c", 0, 0.6951, 0.25]], "relaxed_in": "r²SCAN", "starting_structure": "a calculated one from the Open Quantum Materials Database"}, "ground_state": {"method": "r²SCAN", "program": "dft", "energy_above_hull_meV_per_atom": 38, "magnetic_order": "none"}, "notes_on_the_results": {"notes": ["No value is given. In r²SCAN it has an imaginary harmonic phonon, of 0.6i meV at q = (1, 0, 0) in the reciprocal axes of the cell that is given, which is small enough to be an error of the meshes or the functional. In that phonon, S has 52% of the atoms' mean square displacement, Pd 31% and Ag 17%. That displacement is 98% along c. Of the mean square motion between S and its nearest neighbours (Pd), nearly all is across the bonds. There were 2 runs, in which the phonons' mesh, the k-points and the Fermi surface's mesh stood for supercells of the following widths. At 12, 35 and 93 Å, a calculated phonon was imaginary, at 0.6i meV. At 12, 46 and 93 Å, the same happened."]}, "run_times": {"this_property": ["r²SCAN single point, 2 runs (8 atoms): 6 s (60 k-points) and 19 s (600 k-points) on 4 vCPUs (AMD EPYC).", "r²SCAN relaxation (8 atoms, 300 k-points, 2 steps): 4 s on 16 vCPUs (AMD EPYC).", "r²SCAN DFPT electron–phonon coupling with its ground state, Boltzmann resistivity and Eliashberg equations, completed despite an imaginary phonon, 2 runs (8 atoms, 8-point q-mesh, 4,096-point fine k- and q-mesh): 34 min (512 k-points) and 35 min (216 k-points) on 60 vCPUs (Intel Xeon).", "Together these used 69 vCPU-hours."]}}